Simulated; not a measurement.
{"formula": "Mg12In6Ga", "space_group": "R-3", "property": "plasma frequency and Fermi velocity", "method": {"name": "r²SCAN", "program": "The DFT code and BoltzTraP2 26.3.1", "known_error": "In our tests on 28 metals, its plasma frequencies missed the measured ones by 13% in the median and were mostly too high, most of all in the magnets Fe and FeSn, at 1.7 and 2.6 times the measured."}, "notes": ["BoltzTraP2 interpolated the bands from 15578 irreducible k-points. The sums over the Fermi surface are at 300 K, without spin–orbit coupling. The plasma frequency is Drude's, unscreened. All electrons are taken to have one mean free path λ, which isn't calculated. Correlations that make electrons heavier are left out."], "values": {"plasma_frequency_eV": 4.71, "rms_fermi_velocity_1e5_m_per_s": 7.1, "resistivity_times_mean_free_path_1e-16_ohm_m2": 16.7, "lowest_plasma_frequency_eV": 4.32, "highest_plasma_frequency_eV": 4.89, "resistivity_times_mean_free_path_along_best_axis_1e-16_ohm_m2": 15.5, "resistivity_times_mean_free_path_along_worst_axis_1e-16_ohm_m2": 19.7}, "structure": {"cell": {"a": 10.776, "c": 12.994}, "sites": [["Mg", "18f", 0.0369, 0.1824, 0.8196], ["Mg", "18f", 0.0608, 0.8483, 0.4115], ["In", "18f", 0.0188, 0.4288, 0.7062], ["Ga", "3a", 0, 0, 0]], "relaxed_in": "r²SCAN", "starting_structure": "a calculated one from the Alexandria database"}, "ground_state": {"method": "r²SCAN", "program": "dft", "energy_above_hull_meV_per_atom": 94, "magnetic_order": "none"}, "notes_on_the_results": {"notes": ["The plasma frequency is 4.89 eV in the ab plane and 4.32 along c, with a root mean square of 4.71. On their own k-mesh, these sums have 0.39 states per eV and atom at the Fermi level.", "The resistivity times λ is 15.5 × 10⁻¹⁶ Ω m² in the ab plane and 19.7 along c, with a harmonic mean of 16.7."]}, "run_times": {"this_property": ["r²SCAN single point with band energies, 23 runs (19 atoms, 108 k-points): from 9 s (bands at 35 k-points) to 3.6 min (bands at 1,730 k-points) on 16 vCPUs, summing to 44 min.", "BoltzTraP2, band interpolation and Boltzmann transport, 5 runs (19 atoms, 9 bands): from 3 s (35 irreducible k-points) to 14 s (1,650 irreducible k-points) on 4 vCPUs (Intel Xeon), summing to 32 s.", "BoltzTraP2, band interpolation and Boltzmann transport, 2 runs (19 atoms, 9 bands): 81 s (5,226 irreducible k-points) and 14 min (15,578 irreducible k-points) on 32 vCPUs.", "Together these used 20 vCPU-hours."]}}